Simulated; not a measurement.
{"formula": "CaCoF5", "space_group": "P2_1/c", "property": "band gap", "method": {"name": "HSE06, without phonons or spin–orbit coupling", "program": "dft", "known_error": "In our tests on 44 magnetic insulators of 3d metals, HSE06 missed the measured gap, mostly an edge of absorption, by 0.7 eV on average, and was usually too wide."}, "notes": ["Excitations within a partly filled d shell can absorb light far below this gap.", "Coordinates of k are in the reciprocal axes of the conventional cell.", "The remaining notes are on the crystal's structure and ground state.", "r²SCAN+U can choose the wrong magnetic order, or give one to a crystal that really has none."], "values": {"band_gap_eV": 4.2, "gap_type": "indirect, but nearly direct", "valence_top_at": "Γ", "conduction_bottom_at": "zone-boundary point k = (0.5, 0, −0.5)", "least_direct_gap_eV": 4.22, "least_direct_gap_at": "Γ", "sizes_of_the_largest_moments_within_atomic_spheres_μB": {"Co": 3.17, "F": 0.14}}, "structure": {"cell": {"a": 5.488, "b": 9.962, "c": 7.569, "beta": 109.88}, "sites": [["Ca", "4e", 0.0322, 0.0212, 0.2576], ["Co", "4e", 0.3911, 0.2467, 0.5993], ["F", "4e", 0.1016, 0.1215, 0.555], ["F", "4e", 0.143, 0.114, 0.0034], ["F", "4e", 0.326, 0.64, 0.3606], ["F", "4e", 0.3474, 0.2001, 0.3376], ["F", "4e", 0.3876, 0.6049, 0.8086]], "relaxed_in": "r²SCAN+U (U = 2.3 eV on Co)", "starting_structure": "a calculated one from the Alexandria database"}, "ground_state": {"method": "r²SCAN+U", "program": "dft", "energy_above_hull_meV_per_atom": 14, "band_gap_eV": 2.56, "magnetic_order": "antiferromagnetic"}, "notes_on_the_results": {"notes": ["The remaining notes are on the crystal's structure and ground state.", "The crystal lies 14 meV per atom above another structure of this formula, one from OQMD in space group C2/c."]}, "run_times": {"this_property": ["HSE06 single point with band energies (28 atoms, 24 k-points, bands at 4 k-points, spin-polarised): 2.4 min on 16 vCPUs (AMD EPYC)."]}}